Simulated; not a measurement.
{"series": "The residual resistivity of amorphous Ti–Al–C with about 25 at.% C", "what_changes": "the share of Al, in place of Ti", "about": "These values are gathered from the members' own records, and the series may have further members that aren't given here. A pair of members is compared in the methods that have both. The methods disagree on it if two put it in opposite orders, each by more than any stated margin, and it's otherwise too close to tell if one is within that margin. Signs are counted likewise. A percentage is null where the mean size is within the margin. Agreement between methods doesn't show that they're right.", "quantities": [{"quantity": "the residual resistivity, in µΩ·cm", "methods_and_checks": ["The Kubo–Greenwood formula on plane-wave DFT in VASP, with our own extrapolation from an added scattering rate η to none, in three glasses of about 140 atoms that a learned potential quenched, with their atoms at rest after relaxations by a learned potential and then PBEsol. The cells' scatter leaves a value unsure by several per cent or more, in all the methods alike, so close members' order is unsure. We haven't tested the size of the glass's cell, or the speed of its quench. This method missed its lab check on glasses. r²SCAN (or PBEsol, for one with moments) was off by a factor of 1.5 on average, where our limit for passing is 1.35, against the measured resistivities of 14 amorphous alloys of transition metals with Si, Al or N. It was too low for 12 of them, and sevenfold too low for the richest in Si. It also put two of Ti with Si in the wrong order, among three pairs that differ only in composition. All were of two elements, only one had N, and none had Cu, Ru, Rh, Ir, B, C, O or two transition metals."], "members": [{"member": "15.0 at.% Al", "note": "Up to 4 of a cell's light atoms ended within 1.6 Å of another, and so are bonded to each other. A glass began to crystallise in its first quench, and was cooled again faster.", "r²SCAN": 219.0, "PBEsol": 205.0, "LDA": 202.0}, {"member": "45.0 at.% Al", "note": "Up to 10 of a cell's light atoms ended within 1.6 Å of another, and so are bonded to each other.", "r²SCAN": 186.0, "PBEsol": 179.0, "LDA": 179.0}], "agreement": {"margin": 10.0, "all methods": {"on_each_member's_sign": {"agree": 2, "disagree": 0}, "on_each_pair's_order": {"agree": 1, "disagree": 0}}, "PBEsol against r²SCAN": {"on_each_member's_sign": {"agree": 2, "disagree": 0}, "on_each_pair's_order": {"agree": 1, "disagree": 0}, "mean_difference": -10.5, "mean_absolute_difference_as_percent_of_the_mean_size": 5.2, "mean_absolute_difference_in_changes_between_members_as_percent_of_their_mean_size": 21.2}, "LDA against r²SCAN": {"on_each_member's_sign": {"agree": 2, "disagree": 0}, "on_each_pair's_order": {"agree": 1, "disagree": 0}, "mean_difference": -12.0, "mean_absolute_difference_as_percent_of_the_mean_size": 5.9, "mean_absolute_difference_in_changes_between_members_as_percent_of_their_mean_size": 30.3}}}]}